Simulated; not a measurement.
{"title": "On bare Cu₂O(111), AlCl₃ converts the oxide: one Cu atom leaves with Cl ligands, and the rest of the reagent stays", "sort": "conversion", "process": "A model of a step in thermal atomic layer etching. Materials and reagents are varied systematically, so this pair needn't be a known or workable etch.", "surface": "bare Cu₂O(111). The reacting atom is one of the top Cu atoms, chosen for its low coordination. It starts with 1 O as neighbours.", "notation": "Each energy is that of its equation's right side less the left, so it's negative where energy is released. What isn't in square brackets is a gas.", "series": [{"series": "On oxides, AlCl₃ converts the oxide: a metal atom leaves with Cl ligands, and the rest of the reagent stays", "what_changes": "the surface", "here": "bare Cu₂O(111)"}, {"series": "On bare Cu₂O(111), a reagent converts the oxide: one Cu atom leaves with Cl ligands, and the rest of the reagent stays", "what_changes": "the reagent", "here": "AlCl₃"}, {"series": "On bare Cu₂O(111), MCl₃ converts the oxide: one Cu atom leaves with Cl ligands, and the rest of the reagent stays", "what_changes": "the central atom M", "here": "Al"}], "method": {"slab": "The slab was cut from the bulk crystal, with 4 trilayers, of which the lowest 2 are held. Its back is bare and relaxed. A search with a learned potential then led to a lower form of its top, which DFT confirmed and relaxed. For this record DFT relaxed all but the 48 held atoms of the slab's 96 (Cu₆₄O₃₂), in a periodic cell of 11.96 by 11.96 Å at 120° (1.24 nm²) that is 27.5 Å high.", "dft": "Plane-wave PAW DFT in our DFT code, with a cutoff of 570 eV (around which the plane waves fade out), the Γ point alone, Gaussian smearing of 0.02 eV and a dipole correction. Each gas is one molecule in a box, at the same cutoff. Structures were converged on r²SCAN+rVV10's own forces, to 0.03 eV/Å unless a doubt says otherwise, by our optimiser, in which a learned potential only chooses the next point. Each energy is then a single point with a search for lower electronic states, magnetic ones included. The values in HSE06-D3(BJ), rev-vdW-DF2 and RPBE are such single points on r²SCAN+rVV10's structures, and not those methods' own minima or saddles. RPBE has no dispersion term, so can put a state that dispersion binds, as it does a large adsorbed molecule, far too high.", "search": "Each changed surface was searched with the potential PET-MAD-S 1.6, learned from r²SCAN without spin, with D3(BJ) added, in 480 relaxations from random starts, short hot dynamics, ligands placed anew and hops of anions. Only forms in which every ligand is whole and bonded to some metal atom or the new centre, and no other metal atom has moved by over 1.6 Å, were counted. Those counts include a deeper search, from new starts and with more moves of anions, for the surface with 1 Al in place of its Cu atom, and 2 Cl adsorbed. Molecules' shapes and spins were searched with the learned potential OrbMol-v2. DFT relaxed the lowest one or few of each, and its own lowest is given. A lower form may exist."}, "known_errors": ["This sort of step hasn't been checked against measurements on surfaces.", "A search with twice the effort and another seed led DFT to a form of one of the changed surfaces over 0.1 eV lower in 11 of 46 repeated cases (by up to 1.33 eV). Those repeats were made without any deeper search. On halides, slabs with 1.5 to 2.1 times the atoms changed 12 cases' energies by 0.076 eV on average (2.1% of their mean size), and by at most 0.22. VASP, on the same structures and where it found the same total moments, changed 26 cases' energies by 0.035 eV on average (1.3% of their mean size), and by at most 0.18. A finer k-mesh changed 24 cases' energies by 0.007 eV on average (0.2% of their mean size), and by at most 0.08.", "With two or more ligands on the atom, one search alone can miss a far lower form. ", "Molecules and crystals passed our check of the changes between like cases, against measured or tabulated enthalpies, which include the vibrations that these energies lack. r²SCAN+rVV10's mean errors, with their shares of the enthalpies' mean size, were 0.17 eV (5%) for 19 sublimations of halides, 0.10 eV (9%) for 13 gaseous dimers and adducts, 0.31 eV (33%) for 9 gas reactions that each exchange two to four F for Cl (half of it from InF₃ alone) and 0.33 eV (35%) for 4 reactions that form gaseous acetylacetonates. In the first two groups its values mostly lie above the enthalpies. On r²SCAN+rVV10's structures the four shares were 4, 8, 50 and 52% in HSE06-D3(BJ); 11, 10, 39 and 46% in rev-vdW-DF2; 43, 42, 41 and 53% in RPBE; 4, 5, 35 and 24% in ωB97M-V.", "Energies are electronic ones, extrapolated to no smearing, with no zero-point, thermal or entropy terms and no spin–orbit coupling. They hold for this slab and coverage, and the slab's size wasn't varied for this case.", "These are differences between minima. No barrier was calculated, nor any decomposition of the ligands, and each gas is the one written molecule, though some would condense or form larger ones.", "A conversion counts from the free reagent and the bare surface, so it includes the binding of all that stays. The merely adsorbed reagent may lie far lower, so a negative value doesn't show that the oxide is etched."], "doubts": ["This is the stoichiometric face, whose singly bonded Cu atoms move easily. A face without them may be more stable, and wasn't tried."], "values": [{"quantity": "energy of the conversion", "definition": "[the starting surface] + AlCl₃ → [the surface with 1 Al in place of its Cu atom, and 2 Cl adsorbed] + CuCl", "eV": {"r²SCAN+rVV10": -1.0, "HSE06-D3(BJ)": -1.75, "rev-vdW-DF2": -1.04, "RPBE": -0.59}, "agreement": "The 3 methods with dispersion agree on the sign, and span 0.75 eV, or 75% of r²SCAN+rVV10's value. RPBE, without dispersion, has the same sign as r²SCAN+rVV10."}], "notes": ["In the search for the surface with 1 Al in place of its Cu atom, and 2 Cl adsorbed, DFT met a form 0.15 eV lower in which the surface rebuilt itself. That form was passed over, so the state may be metastable."], "states": {"about": "All of these are r²SCAN+rVV10's, unless a key names another method. An atom's number is its place in the cell, and a bonded neighbour is any atom within about 1.3 times the sum of the covalent radii. A slab's gap and edges are those of the whole thin slab at its k-points, surface states and underside included, so they aren't the material's own. Where a molecule has no bound empty level, its LUMO is a state of its box. The dipole is the whole cell's, and is positive where its positive end is on top. Numbers differ from state to state. Positions are those of the reacting atom, its ligands and their bonded neighbours, or of the atoms around a vacancy, with the vacuum along +z.", "each": [{"state": "the starting surface", "formula": "Cu₆₄O₃₂", "bonded_neighbours_Å": {"Cu80": "O72 1.89, Cu81 2.40, Cu87 2.43, Cu61 2.48, Cu90 2.52"}, "bonds_that_tie_it_to_the_surface_Å": {"Cu80": [1.89]}, "bader_charges_e": {"Cu80": 0.33}, "gap_eV": {"r²SCAN+rVV10": 0.86, "HSE06-D3(BJ)": 2.01}, "band_edges_from_the_vacuum_eV": {"r²SCAN+rVV10": {"highest_filled": -5.03, "lowest_empty": -4.17}, "HSE06-D3(BJ)": {"highest_filled": -5.62, "lowest_empty": -3.61}}, "dipole_e_Å": 0.13, "positions_Å": "Cu61 1.25 4.76 11.30; O72 2.68 5.70 12.08; Cu80 2.26 4.59 13.55; Cu81 1.13 2.50 13.93; Cu87 3.98 2.90 13.88; Cu90 -0.21 4.98 13.88"}, {"state": "AlCl₃", "formula": "AlCl₃", "bonded_neighbours_Å": {"Al1": "Cl3 2.07, Cl2 2.07, Cl4 2.07"}, "bader_charges_e": {"Al1": 2.44, "Cl4": -0.81}}, {"state": "the surface with 1 Al in place of its Cu atom, and 2 Cl adsorbed", "formula": "AlCu₆₃O₃₂Cl₂", "other_starts_relaxed_by_dft_lie_higher_by_eV": [0.26], "bonded_neighbours_Å": {"Al96": "O94 1.79, O72 1.79, O73 1.80, Cl98 2.12"}, "bonds_that_tie_it_to_the_surface_Å": {"Al96": [1.79, 1.79, 1.8]}, "ligands'_bonds_to_metal_atoms_Å": ["Cl: Cl97–Cu79 2.17, Cl97–Cu86 2.12", "Cl: Cl98–Al96 2.12"], "bader_charges_e": {"Al96": 2.54, "Cl97": -0.51, "Cl98": -0.83, "sum over the ligands": -1.34}, "gap_eV": {"r²SCAN+rVV10": 0.68, "HSE06-D3(BJ)": 1.59}, "band_edges_from_the_vacuum_eV": {"r²SCAN+rVV10": {"highest_filled": -5.3, "lowest_empty": -4.62}, "HSE06-D3(BJ)": {"highest_filled": -5.92, "lowest_empty": -4.33}}, "dipole_e_Å": -0.12, "positions_Å": "O72 2.75 5.38 12.42; O73 2.26 2.73 13.49; Cu79 5.62 0.25 13.89; Cu86 4.90 2.38 15.04; O94 4.77 4.02 14.10; Al96 3.03 4.31 13.83; Cl97 5.40 0.57 16.03; Cl98 2.19 5.24 15.54"}, {"state": "CuCl", "formula": "CuCl", "bonded_neighbours_Å": {"Cu1": "Cl2 2.02"}, "bader_charges_e": {"Cu1": 0.53, "Cl2": -0.53}, "homo_lumo_gap_eV": {"r²SCAN+rVV10": 2.47, "HSE06-D3(BJ)": 3.8}, "positions_Å": "Cu1 7.72 8.76 8.61; Cl2 8.28 7.24 7.40"}]}, "run_times": ["r²SCAN+rVV10 relaxation in our DFT code, with the learned potential PET-MAD choosing the steps, 5 runs (96 to 98 atoms): 48 to 117 s each on 16 vCPUs (AMD EPYC).", "r²SCAN+rVV10 single point in our DFT code, with a search for lower electronic states, 5 runs (96 to 98 atoms): 111 to 281 s each on 16 vCPUs (AMD EPYC, Intel Xeon).", "search for low forms with the learned potential PET-MAD and D3(BJ), 4 runs (96 to 98 atoms): 1,277 to 2,466 s each on 16 vCPUs (AMD EPYC, Intel Xeon).", "search for low forms with the learned potential PET-MAD and D3(BJ) (96 atoms): 1,733 s on 32 vCPUs (AMD EPYC).", "rev-vdW-DF2 single point in our DFT code, with a search for lower electronic states, 2 runs (96 to 98 atoms): 81 s each on 16 vCPUs (AMD EPYC, Intel Xeon).", "RPBE single point in our DFT code, with a search for lower electronic states, 2 runs (96 to 98 atoms): 55 to 65 s each on 16 vCPUs (AMD EPYC, Intel Xeon).", "HSE06-D3(BJ) single point in our DFT code, with a search for lower electronic states, 2 runs (96 to 98 atoms): 19 to 25 s each on one H200.", "search for a molecule's low forms with the learned potential OrbMol-v2, 2 runs (2 to 4 atoms): 10 to 14 s each on 8 vCPUs (AMD EPYC).", "r²SCAN+rVV10 relaxation of a molecule in our DFT code, with the learned potential OrbMol-v2 choosing the steps, 2 runs (2 to 4 atoms): 15 s each on 16 vCPUs (AMD EPYC).", "r²SCAN+rVV10 single point of a molecule in our DFT code, with a search for lower electronic states, 2 runs (2 to 4 atoms): 30 to 54 s each on 8 vCPUs (AMD EPYC).", "rev-vdW-DF2 single point of a molecule in our DFT code, with a search for lower electronic states, 2 runs (2 to 4 atoms): 22 to 27 s each on 8 vCPUs (AMD EPYC).", "RPBE single point of a molecule in our DFT code, with a search for lower electronic states, 2 runs (2 to 4 atoms): 10 to 12 s each on 8 vCPUs (AMD EPYC).", "HSE06-D3(BJ) single point of a molecule in our DFT code, with a search for lower electronic states, 2 runs (2 to 4 atoms): 23 to 31 s each on 8 vCPUs (AMD EPYC).", "ωB97M-V single point of a molecule in our DFT code, with a search for lower electronic states, 2 runs (2 to 4 atoms): 54 to 79 s each on 8 vCPUs (AMD EPYC)."]}